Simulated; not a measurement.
{"formula": "TiRhAl", "space_group": "P6_3/mmc", "property": "optical response and colour of a metal", "method": {"name": "r²SCAN", "program": "dft", "known_error": "In our tests on 21 metals, its reflectance near 633 nm missed the measured one by 4 percentage points in the median, but by 19 to 28 in copper, TiN and AuAl₂, and in an earlier test by 38 in VN."}, "notes": ["The spectrum is that of independent particles, without local fields or spin–orbit coupling. The free electrons' damping isn't calculated, but taken as 0.1 eV. The transitions between bands are smeared by 0.1 eV, and their lifetimes, which would smooth peaks and dips, are left out.", "A reflectance is a flat surface's at normal incidence, and the colour is that of its mirror reflection in daylight. They and ε are means over polarisations. The film is free-standing and has that mean ε, and the sunlight is AM1.5G. The sphere is far smaller than the wavelength, and a value for a range is a mean over photon energy.", "These are the figures of the magnetic order that is given, and can change much with that order. The plasma energy and colour can be far off if the moments are false. Its magnetic order, with its orbitals, has less symmetry than the structure, and so adds to any difference between polarisations. Domains, or warmth, would average that part out.", "The lowest plasmon is taken as the first energy at which ε₁ rises through zero with an ε₂ under 2, or under 5 if that zero is sharp. The strongest peak of energy loss can lie far higher. Over 8 eV ε₁ often grazes zero, so the plasmon can be many eV wide, and another zero could have counted. Its energy hasn't been tested against measurement."], "caution": "The crystal's structure or ground state is in some doubt; see the notes after the results.", "values": {"unscreened_plasma_energy_of_free_electrons_eV": 3.7, "least_unscreened_plasma_energy_over_polarisations_eV": 3.14, "polarisation_of_plasmon_and_onset": "across c", "lowest_plasmon_eV": 17.51, "interband_onset_eV": null, "reflectance_percent": {"450 nm": 55, "550 nm": 61, "633 nm": 61, "650 nm": 61}, "permittivity_at_633_nm": {"ε1": -7.0, "ε2": 25}, "interband_ε2": {"0.5 eV": 67, "0.75 eV": 81, "1 eV": 51, "1.25 eV": 34, "1.5 eV": 28, "2 eV": 24, "3 eV": 12, "5 eV": 7.0}, "plasmonic_quality_−ε1/ε2_at_633_nm": 0.28, "colour_CIELAB": {"L*": 82, "a*": -2, "b*": 5, "C*": 6}, "sunlight_absorbed_by_an_opaque_piece_percent": 37, "daylight_through_a_10_nm_film_percent": 22, "width_of_hyperbolic_range_eV": 0.0, "absorption_of_a_small_sphere_in_water_um2_per_um3": {"400 to 700 nm": 16, "700 to 1350 nm": 4.8}, "mean_interband_ε2_from_800_to_2500_nm": 53}, "structure": {"cell": {"a": 4.402, "c": 5.247}, "sites": [["Ti", "2a", 0, 0, 0], ["Rh", "2c", "1/3", "2/3", 0.25], ["Al", "2d", "1/3", "2/3", 0.75]], "relaxed_in": "r²SCAN", "starting_structure": "a calculated one from the Alexandria database"}, "ground_state": {"method": "r²SCAN", "program": "dft", "energy_above_hull_meV_per_atom": 70, "magnetic_order": "antiferromagnetic"}, "notes_on_the_results": {"notes": ["The free electrons' plasma energy is 3.70 eV (4.0 across c and 3.1 along c). The plasmon is given for light polarised across c, where the crystal conducts best. That polarisation's ε₁ first rises through zero at 1.48 eV, but with an ε₂ of 20 that is too damped to count as a plasmon. The lowest zero that is sharp, or has little loss, is the plasmon at 17.51 eV.", "Up to 8 eV, the mean ε₂ of the transitions between bands has local peaks of 85 at 0.7 eV and 14 at 4.1 eV. For light polarised across c, the ε₂ of the transitions between bands is already over 1 at 0.3 eV, the lowest energy that is looked at, so no onset is given. A clear window, in which it stays under 1 just above the plasmon, is looked for only where the plasmon lies under 5 eV.", "At 633 nm, by axis, ε is −0.84 + 21i across c and −19 + 33i along c. Depending on the polarisation, it reflects 55% across c and 73% along c, a contrast of 18 points.", "The absorption of a small sphere of it in water has no strong, clear peak between 0.5 and 5 eV, but rises to 76 μm² per μm³ by 5 eV. The sphere's plasmon needs ε₁ near −3.5 and a small ε₂.", "From 5.91 eV to 6.69 eV, ε₁ is negative for one polarisation and positive for another, and that is the widest of several such stretches. But to count as hyperbolic it has to be larger in size than ε₂ in both, and no such range is 0.05 eV wide. Within that stretch it comes nearest at 6.16 eV, where ε is 1.2 + 5.8i across c and −4.5 + 5.1i along c.", "The remaining notes are on the crystal's structure and ground state.", "DFT often gives a metal weak moments that the real one lacks, so this one's may not be real.", "In its magnetic order, a distortion shifts atoms by up to 0.02 Å, which is averaged out in the structure that is given."]}, "run_times": {"this_property": ["r²SCAN single point with independent-particle optics (12 atoms, 864 k-points, 161 bands, k·p interpolation between the k-points, spin-polarised): 3.2 min on 16 vCPUs (AMD EPYC)."]}}